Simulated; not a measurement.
{"formula": "Na3Ir(NO2)6", "space_group": "R-3m", "property": "Bader charges", "method": {"name": "r²SCAN, with Bader's analysis of the density", "program": "our DFT code", "known_error": "In our tests on over 100 crystals, our DFT code's and VASP's mean charges of an element differed by 0.01 e in the median, and by about 0.3 e at most, in perchlorates, where our DFT code's match a calculation with all the electrons."}, "notes": ["A Bader charge is not an oxidation state: in a salt it's usually smaller, and in an alloy it also counts how the atoms share the space.", "Our own script averages the atoms' charges, and gives any maximum of the density on a bond between two like atoms of a non-metal or metalloid to those atoms.", "The values leave out spin–orbit coupling.", "The remaining notes are on the crystal's structure and ground state.", "In our tests on compounds of Rh, Ir, Pd, Pt or Au with oxygen or a halogen, the gap in r²SCAN was typically 30 to 50% narrower than HSE06's, which may itself be too wide."], "structure": {"cell": {"a": 7.945, "c": 14.698}, "sites": [["Na", "3a", 0, 0, 0], ["Na", "6c", 0, 0, 0.2327], ["Ir", "3b", 0, 0, 0.5], ["N", "18h", 0.1256, 0.8744, 0.5771], ["O", "18h", 0.1243, 0.8757, 0.6608], ["O", "18h", 0.1283, 0.8717, 0.1292]], "relaxed_in": "r²SCAN", "starting_structure": "a calculated one from the Materials Project"}, "values": {"mean_charges_e": {"Na": 0.91, "Ir": 1.34, "N": 0.47, "O": -0.57}, "mean_basin_volumes_Å3": {"Na": 8.5, "Ir": 13.7, "N": 7.4, "O": 15.3}}, "ground_state": {"method": "r²SCAN", "program": "our DFT code", "energy_above_hull_meV_per_atom": 72, "magnetic_order": "none"}, "run_times": {"this_property": ["Our DFT code, r²SCAN single point with Bader charges (22 atoms, 175 k-points): 26 s on 4 vCPUs (AMD EPYC)."]}}